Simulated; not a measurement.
{"what": "The least recoil energy that knocks HfF off a surface, as in sputtering and in the ion step of plasma atomic layer etching", "surface": "bare amorphous HfO₂, then modified (added HF: 6 in the cell, or 5.0 per nm²)", "kick": "It's given to the group HfF, led by its Hf, along the outward normal. All its atoms get the same velocity, whereas a real collision usually hits one. Of a recoil of the Hf alone, only 90% would be the motion of the group as a whole, so its threshold could be quite different.", "series": "Other records change the material, its ending, the modifier, its coverage, the kicked atoms or the angle.", "method": "Born–Oppenheimer molecular dynamics in plane-wave PAW DFT, with r²SCAN in VASP, a cutoff of 400 eV and no dipole correction. It has Γ alone, Gaussian smearing of 0.08 eV, whose free energy it follows, and the PAW files F, H, Hf_pv and O.", "search": "The kicked atoms are given one common velocity, and the rest start still, at 0 K. Velocity Verlet moves them on VASP's forces, with no thermostat and a time step that keeps each move under about 0.1 Å. As bonds stretch, the electrons are solved again from spin-polarised starts, and a lower state is taken. A trial near the threshold then goes back to about where that state became the lower. The energy that it still gains is added to the outward motion of the kicked atoms and their ligands. A trial ends once the leading atom has turned back, or has come clear, with whatever it carries, by 2.5 Å more than the covalent radii's sum and at least 4 Å, or by 0.8 Å less once it's over the whole slab and pulled by under 0.2 eV/Å. One that does neither in 1.6 ps or 700 steps, or that nears the slab's next image, counts as not leaving. One that is clear counts as leaving if it has energy to spare. That is its kinetic energy along the normal, less the binding that remains and the numerical drift of the total energy, of which a hot molecule, or one with atoms that weren't kicked, is charged only its rise's share. The binding comes from the slab and the fragment calculated apart, each neutral and as it stands. Kicks are tried until one that takes it off and one that doesn't lie within 6%. That assumes that a stronger kick never does less, which can fail where the atom runs into others or can take them with it. Where that seemed likely, a weaker kick was tried too.", "limits": "This is one site and one direction, and counts only the first flight. What leaves is taken to be neutral, and the electrons stay in their lowest state that was found. Their total spin is free to change, which a real flight may be too quick for, and would then cost more. There are no vibrations, which would spread the threshold, and no spin–orbit coupling, which would lower it for a heavy open-shell atom. It isn't the ion energy at which sputtering begins, since an ion passes on only part of its energy, and that has to be turned outwards.", "check_against_measurements": "Three thresholds in r²SCAN were checked against electron-beam damage. A threshold's largest part is the energy to free an atom, which was checked by 24 elements' cohesive energies, without zero-point or spin–orbit terms. In r²SCAN those are a mean of 0.36 eV (6%) off, and the differences between elements 0.51 eV (25%), of which 94% have the right sign. The three thresholds meet the marks that were set beforehand, and those differences miss theirs, of 20%. Neither check has a surface of this sort, so it's unchecked.", "slab": "Hf₂₈F₆H₁₂O₅₉, over 119 Å². The slab was cut from a glass that the learned potential PET-MAD-S 1.6 quenched from the melt, and that r²SCAN+rVV10 relaxed to zero stress. Its lower part is held, and carries three split water molecules. That potential placed the water, and annealed the slab, and r²SCAN+rVV10 then chose among several forms. Of the surface before its modification: This is one patch of 1.2 nm² of one glass, whose sites differ from each other and from other patches'. The modified layer is the lowest, in r²SCAN+rVV10 in our DFT code, of those that learned potentials proposed after 9,345 trial structures. A plasma leaves a layer that is less ordered, and often thicker. Its lattice is r²SCAN+rVV10's, from our DFT code. Its free atoms were relaxed in r²SCAN in VASP, to a largest force of 0.03 eV/Å.", "threshold_in_r²SCAN": {"eV": 11.7, "between_eV": [11.61, 12.25], "found": "where the spare energy vanishes, by interpolation", "the_Hf_leaves_just_above_it_as": "HfF₃(OH)"}, "the_kicked_atoms": {"about": "In r²SCAN, before the kick. Bonds are judged by distance, up to 1.25 times the covalent radii's sum, but none is counted between a compound's cations, and only one for an H on a non-metal. Bader's charges scatter by about 0.1 e between like atoms.", "kicked_mass_Da": 197.5, "depth_of_the_Hf_under_the_highest_atom_Å": 1.87, "bonds_to_the_rest_Å": {"Hf–O": [2.09, 2.11, 2.11, 2.3], "Hf–F": [2.1, 2.11]}, "bonds_within_the_group_Å": {"Hf–F": [1.92]}, "in_the_way": "Going straight, a kicked Hf would pass 1.80 Å from F 102. That atom is carried off too.", "Bader_charges_e": {"the_kicked_Hf": 2.7, "the_whole_group": 2.0, "mean_of_the_atoms_that_hold_it": {"F": -0.75, "O": -1.3}}, "the_slab's_gap_on_these_k_points_eV": 4.29}, "frozen_removal_energy": {"about": "The energy to take the kicked atoms far away with every atom frozen, theirs and the slab's, as single points on the r²SCAN structure. The slab and the free atoms are each neutral, and each the lowest that a few starting spins led to. The other methods start from r²SCAN's electronic states, and only rVV10 has long-range dispersion. Nothing relaxes, so it's more than a desorption energy.", "eV": {"r²SCAN": 20.52, "r²SCAN+rVV10": 20.89, "PBEsol": 20.12, "RPBE": 17.82, "HSE06": 20.48}, "the_methods": "agree that it costs energy", "spread_eV": 3.07, "spread_%_of_r²SCAN's": 15.0, "moments_in_r²SCAN_μB": {"free HfF": 1, "the slab that is left": 3.0}}, "trials_in_r²SCAN": [{"kick_eV": 9.868, "outcome": "the Hf turned back", "after_fs": 228, "steps_calculated": 152, "highest_rise_of_the_group's_centre_Å": 2.3, "drift_of_the_total_energy_%_of_the_kick": 4.2}, {"kick_eV": 11.61, "outcome": "HfF₃(OH) comes clear, but would fall back", "after_fs": 620, "steps_calculated": 422, "highest_rise_of_the_group's_centre_Å": 4.67, "binding_that_remains_eV": 0.22, "spare_eV": -0.08, "drift_of_the_total_energy_%_of_the_kick": 9.4}, {"kick_eV": 12.25, "outcome": "HfF₃(OH) leaves", "after_fs": 419, "steps_calculated": 283, "highest_rise_of_the_group's_centre_Å": 4.34, "binding_that_remains_eV": 0.16, "spare_eV": 0.62, "drift_of_the_total_energy_%_of_the_kick": 6.9}, {"kick_eV": 12.92, "outcome": "HfF₃(OH) leaves", "after_fs": 413, "steps_calculated": 278, "highest_rise_of_the_group's_centre_Å": 4.82, "binding_that_remains_eV": 0.14, "spare_eV": 0.58, "drift_of_the_total_energy_%_of_the_kick": 6.2}, {"kick_eV": 16.38, "outcome": "HfF₃(OH) leaves", "after_fs": 255, "steps_calculated": 177, "highest_rise_of_the_group's_centre_Å": 4.68, "kinetic_energy_along_the_normal_eV": 2.35, "binding_that_remains_eV": -0.06, "spare_eV": 2.2, "drift_of_the_total_energy_%_of_the_kick": 4.3}, {"kick_eV": 17.42, "outcome": "HfF₃(OH) leaves", "after_fs": 238, "steps_calculated": 166, "highest_rise_of_the_group's_centre_Å": 4.78, "binding_that_remains_eV": 0.06, "spare_eV": 1.85, "drift_of_the_total_energy_%_of_the_kick": 3.5}, {"kick_eV": 29.03, "outcome": "HfF₂(OH) leaves", "after_fs": 130, "steps_calculated": 116, "highest_rise_of_the_group's_centre_Å": 5.08, "kinetic_energy_along_the_normal_eV": 14.75, "binding_that_remains_eV": 0.54, "spare_eV": 14.07, "gained_by_changes_of_spin_state_eV": 0.04, "drift_of_the_total_energy_%_of_the_kick": 1.1}], "the_slowest_flight_that_left": {"about": "In r²SCAN, after the kick of 12.25 eV. The rise, the kinetic energy and the pull are along the normal, for the centre of mass of the kicked atoms with any ligands that hung on them, less any that have broken away. Their moment is that within the PAW spheres, which hold only part of it.", "columns": ["fs", "rise_Å", "kinetic_energy_eV", "the_cell's_potential_energy_eV", "pull_back_eV_per_Å", "moment_μB"], "rows": [[14.8, 0.5, 10.77, 1.26, 4.83, 0.0], [31.3, 1.0, 8.1, 2.64, 5.63, 0.0], [52.3, 1.53, 4.89, 5.24, 6.43, 0.0], [79.3, 2.01, 1.98, 7.08, 5.19, 0.0], [126.88, 2.5, 0.86, 8.5, 0.57, 0.0], [204.88, 3.01, 0.12, 7.87, -1.97, 0.0], [297.19, 3.5, 0.47, 7.69, 0.56, 0.0], [387.19, 4.01, 0.73, 7.4, -2.81, 0.0]], "hardest_pull_eV_per_Å": 6.46, "at_a_rise_of_Å": 1.56, "as_HfF₃(OH)_comes_clear": {"angle_from_the_normal_deg": 19, "kinetic_energy_of_its_sideways_motion_eV": 0.11, "kinetic_energy_of_its_rotation_and_vibration_eV": 1.74, "kinetic_energy_of_the_slab_eV": 3.44, "largest_move_of_an_atom_of_the_slab_Å": 1.77}}, "tests_of_the_method": {"The frozen removal energy in r²SCAN on a shifted 2×2 mesh": {"eV": 20.54, "difference_eV": 0.02, "difference_%": 0.1}}, "structure": {"about": "In Å, with atoms counted from 0.", "cell": [[11.045, 0.0, 0.0], [-0.301, 10.819, 0.0], [0.0, 0.0, 25.9]], "symbols": ["O", "O", "O", "Hf", "Hf", "O", "O", "O", "Hf", "O", "Hf", "Hf", "O", "O", "O", "O", "O", "Hf", "O", "Hf", "Hf", "O", "O", "O", "O", "O", "O", "Hf", "O", "O", "Hf", "O", "Hf", "Hf", "O", "Hf", "O", "O", "O", "Hf", "O", "H", "H", "O", "H", "H", "O", "H", "H", "O", "O", "O", "O", "O", "Hf", "O", "O", "O", "O", "O", "O", "Hf", "Hf", "O", "Hf", "O", "O", "Hf", "O", "Hf", "O", "O", "O", "Hf", "O", "H", "F", "H", "H", "Hf", "O", "Hf", "O", "Hf", "Hf", "O", "O", "O", "O", "O", "Hf", "Hf", "O", "O", "O", "O", "Hf", "H", "F", "F", "F", "F", "F", "H", "H"], "positions": [[4.261, 1.958, 4.916], [9.528, 8.735, 4.066], [10.165, 4.413, 4.75], [1.026, 4.792, 4.981], [-0.088, 9.996, 4.558], [4.146, 7.474, 2.655], [6.901, 8.256, 4.61], [1.971, 3.436, 3.627], [3.057, 7.979, 4.209], [5.046, 4.194, 6.951], [2.333, 1.742, 4.914], [5.618, 2.347, 6.356], [9.872, 0.572, 5.287], [7.57, 2.533, 5.751], [1.544, 9.102, 3.87], [0.983, 5.385, 6.872], [2.018, 6.307, 4.3], [8.725, 8.243, 5.782], [9.403, 6.454, 6.39], [8.717, 4.309, 6.109], [5.617, 9.168, 6.042], [10.53, 9.066, 6.431], [4.279, 2.08, 8.061], [5.564, 0.263, 6.567], [1.72, 0.124, 5.932], [3.958, 7.954, 6.117], [6.887, 7.56, 6.973], [8.797, 1.012, 6.78], [7.66, 9.826, 6.836], [9.74, 2.813, 7.216], [-0.152, 6.857, 7.828], [7.726, 4.499, 7.956], [0.732, 10.249, 7.7], [0.517, 3.438, 7.92], [1.548, 3.061, 6.13], [6.206, 5.764, 7.69], [1.466, 8.172, 7.661], [6.846, 1.814, 8.203], [5.192, 9.052, 8.168], [3.387, 7.977, 8.179], [6.962, 5.309, 5.578], [6.879, 6.044, 4.958], [6.892, 8.544, 3.691], [1.034, 0.885, 3.479], [0.503, 1.544, 3.021], [2.618, 3.776, 3.006], [4.565, 9.685, 4.312], [4.377, 10.627, 4.22], [3.936, 6.808, 2.0], [4.2, 6.106, 8.354], [9.398, 8.083, 8.729], [9.944, 0.166, 8.261], [10.346, 5.044, 8.617], [2.809, 10.163, 8.527], [5.202, 0.326, 8.638], [0.962, 1.459, 8.332], [-0.039, 3.126, 10.23], [0.388, 6.888, 9.957], [0.439, 9.863, 9.709], [4.386, 0.289, 10.48], [6.686, 10.441, 9.469], [10.778, 1.043, 9.982], [10.246, 5.138, 10.593], [8.855, 1.728, 10.254], [2.298, 10.124, 10.64], [2.127, 3.78, 9.141], [6.54, 1.762, 11.073], [10.048, 8.577, 10.656], [1.79, 2.97, 13.375], [7.588, 10.949, 11.123], [1.586, 1.174, 11.046], [9.605, 10.501, 11.349], [0.814, 4.995, 11.81], [1.862, 3.271, 11.176], [0.846, 8.66, 11.88], [2.893, 10.1, 13.388], [3.808, 1.425, 13.944], [0.875, 8.711, 12.845], [2.004, 3.806, 13.825], [4.037, 3.995, 8.765], [5.653, 4.152, 9.93], [7.357, 8.671, 8.726], [3.849, 2.757, 11.449], [7.425, 3.08, 9.688], [4.876, 4.498, 12.069], [6.819, 6.824, 9.431], [8.331, 4.631, 10.73], [7.939, 8.756, 10.752], [2.932, 8.102, 10.21], [6.77, 5.14, 12.738], [7.378, 6.684, 11.425], [4.888, 1.145, 12.261], [6.552, -0.195, 12.698], [9.423, 6.823, 11.563], [3.211, 5.107, 10.967], [3.255, 10.221, 12.503], [2.013, 6.69, 11.351], [6.534, -1.106, 13.054], [7.023, 7.867, 12.95], [3.821, 4.794, 13.647], [5.254, 6.49, 11.536], [2.461, 7.117, 13.158], [5.702, 2.893, 13.159], [7.351, 4.433, 13.043], [2.487, 2.327, 13.689]], "held_atoms": [0, 1, 2, 3, 4, 5, 6, 7, 8, 9, 10, 11, 12, 13, 14, 15, 16, 17, 18, 19, 20, 21, 22, 23, 24, 25, 26, 27, 28, 29, 30, 31, 32, 33, 34, 35, 36, 37, 38, 39, 40, 41, 42, 43, 44, 45, 46, 47, 48], "kicked_atoms": [84, 99], "direction_of_the_kick": [0, 0, 1], "moves_of_over_0.2_Å_by_the_end_of_the_trial_at_12.25_eV": {"O 57": [0.15, -0.14, -0.08], "Hf 62": [0.16, 0.0, -0.2], "Hf 64": [-0.07, 0.15, 0.15], "O 65": [0.03, -0.36, -0.12], "O 68": [0.62, 0.31, -0.04], "O 70": [-0.24, -0.05, 0.15], "O 72": [0.16, -0.07, -0.15], "H 75": [-0.47, 1.09, -0.15], "F 76": [1.19, 1.27, -0.3], "H 78": [-0.23, -0.18, 0.16], "O 80": [0.19, 0.18, -0.23], "O 82": [-0.07, -0.21, -0.52], "Hf 84": [1.16, 0.66, 4.64], "O 89": [-1.21, 1.59, 4.99], "Hf 90": [0.13, -0.25, -0.37], "Hf 91": [0.06, 0.39, -0.17], "O 92": [-0.15, 0.05, -0.12], "O 94": [-0.04, -0.12, -0.57], "O 95": [-0.13, 0.54, 0.22], "Hf 96": [0.4, -0.22, -0.15], "H 97": [-0.46, 0.13, -0.11], "F 98": [-0.75, -1.03, -0.41], "F 99": [3.29, 0.25, 1.49], "F 100": [1.8, -2.64, 6.18], "F 101": [0.77, -0.85, -0.19], "F 102": [-1.28, 1.29, 3.26], "H 103": [-1.49, 3.03, 5.23], "H 104": [0.73, 1.5, -0.29]}}, "run_times": ["r²SCAN relaxation in VASP (105 atoms): 633 s on 32 vCPUs (Intel Xeon).", "single point in VASP (r²SCAN), 10 runs (99 to 105 atoms): 94 to 1,283 s each on 32 vCPUs (AMD EPYC, Intel Xeon).", "single points of a free atom or molecule in VASP, in several spin states (r²SCAN), 7 runs (2 to 6 atoms): 87 to 460 s each on 16 vCPUs (AMD EPYC, Intel Xeon).", "a leg of a r²SCAN trajectory in VASP, 18 runs (105 atoms): 1,419 to 6,245 s each on 32 vCPUs (AMD EPYC, Intel Xeon).", "single points in VASP (r²SCAN, r²SCAN+rVV10, PBEsol, RPBE), 2 runs (103 to 105 atoms): 142 to 813 s each on 32 vCPUs (AMD EPYC).", "single points of a free atom or molecule in VASP, in several spin states (r²SCAN, r²SCAN+rVV10, PBEsol, RPBE) (2 atoms): 175 s on 16 vCPUs (AMD EPYC).", "r²SCAN single point in VASP, with Bader's charges by critic2 (105 atoms): 127 s on 32 vCPUs (AMD EPYC).", "single points in VASP (r²SCAN, HSE06), 2 runs (103 to 105 atoms): 715 to 1,989 s each on 32 vCPUs (AMD EPYC, Intel Xeon).", "single points of a free atom or molecule in VASP, in several spin states (r²SCAN, HSE06) (2 atoms): 119 s on 16 vCPUs (AMD EPYC)."]}